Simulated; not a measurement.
{"formula": "AuSnSe", "space_group": "Pnma", "property": "orbital make-up of the electronic states", "method": {"name": "r²SCAN+rVV10, with Löwdin's projections of the states", "program": "our DFT code", "known_error": "In our tests on 61 crystals, our DFT code and VASP agreed within 0.05 eV on a centre and 1 point on a share nine times in ten, but another choice of orbitals often changes a share by 10 to 60% of itself, and typically moves a centre by 0.1 eV, or by 0.3 for an early metal's d and 0.7 for a metal's p."}, "notes": ["Our DFT code projects the states on free atoms' orbitals, made orthogonal by Löwdin's method, and our own script averages over energy, so counts and shares are approximate.", "A shell's centre is the mean energy of the middle 80% of its filled states, over all its element's atoms, and its marks are the means around their 10% and 90% points. Its count includes its share of the bonds, so a formally empty shell has one too.", "Energies are from the Fermi level, and states are counted down to −12 eV, or −17 for Sn 5s, Sn 5p and Se 4p. A shell may have gaps between its marks, so its centre is a mean and needn't be a level. Weight in a distant band can pull a mark far out, and the centre too.", "Densities of states are of both spins, and are converged to about 5%, except beside narrow peaks and in dips. Those at the Fermi level are averaged over about 0.1 eV, so beside a steep edge they take in its tail.", "The rest of the states lies in shells that aren't named, such as most elements' outer s, or in no orbital, as between the atoms. Most metals' empty p shells aren't projected on, so their neighbours' counts and shares take in part of that weight.", "These states are calculated without spin–orbit coupling, which would split Au 5d, Se 4p and Sn 5p."], "values": {"filled_shells": {"Au 5d": {"electrons_per_atom": 9.6, "centre_eV": -4.7, "lower_mark_eV": -5.9, "upper_mark_eV": -3.1}, "Sn 5s": {"electrons_per_atom": 1.7, "centre_eV": -7.03, "lower_mark_eV": -9.5, "upper_mark_eV": -1.3}, "Sn 5p": {"electrons_per_atom": 2.1, "centre_eV": null, "lower_mark_eV": null, "upper_mark_eV": -1.2}, "Se 4p": {"electrons_per_atom": 4.5, "centre_eV": -3.72, "lower_mark_eV": -6.8, "upper_mark_eV": -1.4}}, "states_at_the_fermi_level_per_eV_per_atom": 0.28, "mean_states_per_eV_per_atom_in_ranges_from_the_fermi_level": {"−1.5 to 0 eV": 0.26, "−0.3 to 0 eV": 0.37, "0 to 0.3 eV": 0.18, "0 to 1.5 eV": 0.28}, "shares_at_the_fermi_level_percent": {"Se 4p": 28, "Sn 5p": 26, "Sn 5s": 17, "Au 5d": 14, "the rest": 15}, "states_at_the_fermi_level_per_eV_per_atom_of_its_element": {"Au 5d": 0.12, "Sn 5s": 0.14, "Sn 5p": 0.22, "Se 4p": 0.23}}, "structure": {"cell": {"a": 7.016, "b": 5.961, "c": 6.92}, "sites": [["Au", "4c", 0.0022, 0.25, 0.0029], ["Sn", "4c", 0.1468, 0.25, 0.6441], ["Se", "4c", 0.368, 0.25, 0.1325]], "relaxed_in": "r²SCAN+rVV10", "starting_structure": "a calculated one from the Alexandria database"}, "ground_state": {"method": "r²SCAN+rVV10", "program": "our DFT code", "energy_above_hull_meV_per_atom": 80, "magnetic_order": "none"}, "notes_on_the_results": {"notes": ["Part of Sn 5p lies far down, among the s bands, which pull its lower mark down to −9.9 eV, and can pull its centre too, which comes out at −4.10 eV, so neither is given as a value.", "Within 1.5 eV of the Fermi level the density of states, per eV and atom and averaged over about 0.1 eV, is highest (0.41) at the upper end of that range. Within 1.5 eV of the Fermi level it is lowest (0.15) at −1.20 eV."]}, "run_times": {"this_property": ["Our DFT code, r²SCAN+rVV10 single point with density of states (12 atoms, 150 k-points, 1,100-point k-mesh for the density of states): 31 s on 16 vCPUs (AMD EPYC)."]}}